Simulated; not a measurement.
{"formula": "K3Na3FeCl8", "space_group": "C2/m", "property": "effective masses", "method": {"name": "r²SCAN+U+rVV10 without spin–orbit coupling or phonons, as the bare bands' conductivity masses, averaged over each edge's carriers at 300 K", "program": "The DFT code and BoltzTraP2 26.3.1"}, "notes": ["A carrier's mass is the harmonic mean over directions.", "The distance to the next band is the least at one k-point, among the states within 0.1 eV of the edge.", "A density-of-states mass is that of one band with both spins which would hold as many carriers.", "The moments are held in their order, which a real crystal may have lost at 300 K. Another order, even of nearly the same energy, can halve or double a heavy mass.", "Values are capped at 50 mₑ. A heavier mass is only rough, and the interpolation's noise can make it far too light.", "These masses can depend strongly on the U, and with the same U two codes differed by a quarter in one of our tests. Real carriers in such a crystal may hop as small polarons, which are left out.", "Coordinates of k are in the reciprocal axes of the conventional cell.", "The remaining notes are on the crystal's structure and ground state.", "In our tests on five chlorides and bromides, the gap in r²SCAN with a U was up to 1.5 eV too narrow.", "r²SCAN+U+rVV10 can choose the wrong magnetic order, or give one to a crystal that really has none.", "With a U, an order of the d orbitals can distort a crystal far more than it really does."], "caution": "Some of these results are doubtful; see the notes after them.", "structure": {"cell": {"a": 13.929, "b": 8.042, "c": 8.441, "beta": 123.28}, "sites": [["K", "2a", 0, 0, 0], ["K", "4e", 0.25, 0.25, 0], ["Na", "2d", 0, 0.5, 0.5], ["Na", "4f", 0.25, 0.25, 0.5], ["Fe", "2c", 0, 0, 0.5], ["Cl", "4i", 0.2196, 0, 0.7018], ["Cl", "4i", 0.2602, 0, 0.2806], ["Cl", "8j", 0.0087, 0.226, 0.3009]], "relaxed_in": "r²SCAN+U+rVV10 (U = 2.5 eV on Fe)", "starting_structure": "a calculated one from the Alexandria database"}, "values": {"electron_mass_mₑ": 27, "electron_masses_by_direction_mₑ": {"at 6° from c": 17, "along b": 32, "at 6° from the normal to the bc plane": 44}, "electron_density_of_states_mass_mₑ": 6.5, "effective_density_of_conduction_states_at_300_K_per_cm3": 4.2e+20, "conduction_bottom_at": "zone-boundary point k = (1, 0, 0)", "distance_to_the_next_conduction_band_of_its_spin_eV": 0.19, "distance_to_the_conduction_bottom_of_the_other_spin_eV": 0.86, "hole_mass_mₑ": "over 50", "hole_masses_by_direction_mₑ": {"at 24° from [101]": 47, "at 8° from [10−1]": "over 50", "along b": "over 50"}, "hole_density_of_states_mass_mₑ": 10, "effective_density_of_valence_states_at_300_K_per_cm3": 8.1e+20, "valence_top_at": "zone-boundary point k = (1, 0, 0)", "distance_to_the_next_valence_band_of_its_spin_eV": 1.36, "distance_to_the_valence_top_of_the_other_spin_eV": 0.77}, "ground_state": {"method": "r²SCAN+U+rVV10", "program": "dft", "energy_above_hull_meV_per_atom": 38, "magnetic_order": "ferromagnetic", "kind_of_order_is_decided_in_this_method": false}, "notes_on_the_results": {"notes": ["Holes, whose edge lies at the zone-boundary point k = (1, 0, 0): 46.8 mₑ at 24° from [101], 87 at 8° from [10−1] and 110 along b, with a harmonic mean of 72. Their density-of-states mass, that of one band with both spins which would hold as many carriers as all their valleys do, is 10.1 mₑ. At the edge's own wavevector, the next band of its spin lies 1.52 eV lower. Among the states within 0.1 eV of the edge, that vertical distance falls to about 1.36 eV. The other spin's edge lies about 0.77 eV lower.", "The remaining notes are on the crystal's structure and ground state.", "The crystal's structure is within 0.1 Å of space group R-3m.", "The crystal's relaxation began in space group R-3m with 15 atoms in the primitive cell, and didn't keep that symmetry.", "The magnetic order is undecided, since the lowest states are too close to rank with confidence. The spins lie 8.0 Å or more apart and hardly couple, so they would be paramagnetic at all but the lowest temperatures.", "The gap depends on the order: in r²SCAN+U+rVV10 and on the same k-points, another state, with opposed spins and no net moment, has a gap that is 0.05 eV wider."], "on_the_method": {"known_error": "We have no test on magnets or on bands as narrow as its electrons' and holes', whose masses depend strongly on the functional and the U, and whose real carriers often hop as small polarons."}}, "run_times": {"this_property": ["r²SCAN+U+rVV10 single point with band energies, 4 runs (15 atoms, 128 k-points, spin-polarised): from 22 s (bands at 39 k-points) to 1.9 min (bands at 320 k-points) on 16 vCPUs (Intel Xeon), summing to 3.5 min.", "BoltzTraP2, band interpolation and Boltzmann transport (15 atoms, 3 bands, 55 irreducible k-points): 3 s on 4 vCPUs (AMD EPYC).", "Together these used 56 vCPU-minutes."]}}